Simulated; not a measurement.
{"formula": "SrAlSi", "space_group": "P-6m2", "property": "orbital make-up of the electronic states", "method": {"name": "r²SCAN, with Löwdin's projections of the states", "program": "our DFT code", "known_error": "In our tests on 61 crystals, our DFT code and VASP agreed within 0.05 eV on a centre and 1 point on a share nine times in ten, but another choice of orbitals often changes a share by 10 to 60% of itself, and typically moves a centre by 0.1 eV, or by 0.3 for an early metal's d and 0.7 for a metal's p."}, "notes": ["Our DFT code projects the states on free atoms' orbitals, made orthogonal by Löwdin's method, and our own script averages over energy, so counts and shares are approximate.", "A shell's centre is the mean energy of the middle 80% of its filled states, over all its element's atoms, and its marks are the means around their 10% and 90% points. Its count includes its share of the bonds, so a formally empty shell has one too.", "Energies are from the Fermi level, and states are counted down to −17 eV. A shell may have gaps between its marks, so its centre is a mean and needn't be a level. Weight in a distant band can pull a mark far out, and the centre too.", "Densities of states are of both spins, and are converged to about 5%, except beside narrow peaks and in dips. Those at the Fermi level are averaged over about 0.1 eV, so beside a steep edge they take in its tail.", "The rest of the states lies in shells that aren't named, such as most elements' outer s, or in no orbital, as between the atoms. Most metals' empty p shells aren't projected on, so their neighbours' counts and shares take in part of that weight.", "The empty d shell of Sr is projected on for the shares, and not for the counts.", "The d shell of Sr is wide enough to take in part of the neighbours' states, so its weight at the Fermi level can be too high."], "values": {"filled_shells": {"Al 3p": {"electrons_per_atom": 2.5, "centre_eV": -3.19, "lower_mark_eV": -8.5, "upper_mark_eV": -0.6}, "Si 3p": {"electrons_per_atom": 3.5, "centre_eV": -2.97, "lower_mark_eV": -5.8, "upper_mark_eV": -1.4}}, "states_at_the_fermi_level_per_eV_per_atom": 0.39, "mean_states_per_eV_per_atom_in_ranges_from_the_fermi_level": {"−1.5 to 0 eV": 0.24, "−0.3 to 0 eV": 0.37, "0 to 0.3 eV": 0.41, "0 to 1.5 eV": 0.41}, "shares_at_the_fermi_level_percent": {"Sr 4d": 51, "Al 3p": 23, "Si 3p": 14, "the rest": 11}, "states_at_the_fermi_level_per_eV_per_atom_of_its_element": {"Sr 4d": 0.6, "Al 3p": 0.27, "Si 3p": 0.16}}, "structure": {"cell": {"a": 4.257, "c": 4.763}, "sites": [["Sr", "1a", 0, 0, 0], ["Al", "1d", "1/3", "2/3", 0.5], ["Si", "1f", "2/3", "1/3", 0.5]], "relaxed_in": "r²SCAN", "starting_structure": "a calculated one from the Materials Project"}, "ground_state": {"method": "r²SCAN", "program": "our DFT code", "energy_above_hull_meV_per_atom": 0, "magnetic_order": "none"}, "notes_on_the_results": {"notes": ["Within 1.5 eV of the Fermi level the density of states, per eV and atom and averaged over about 0.1 eV, is highest (0.57) at the upper end of that range. Within 1.5 eV of the Fermi level it is lowest (0.080) at −1.25 eV."]}, "run_times": {"this_property": ["Our DFT code, r²SCAN single point with density of states, 2 runs (3 atoms, 800 k-points, 4,536-point k-mesh for the density of states): 10 to 24 s each on 4 vCPUs (AMD EPYC).", "Of these, the runs added for the analysis of the shells used 40 vCPU-seconds.", "Of these, the runs added for the analysis of the Fermi level used 96 vCPU-seconds."]}}